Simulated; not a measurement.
{"series": "Core levels after adsorption of the hydrides of group 15 on bare Ge(100), with buckled dimers (p(2×2))", "what_changes": "the element", "about": "These values are gathered from the members' own records, and the series may have further members that aren't given here. A pair of members is compared in the methods that have both. The methods disagree on it if two put it in opposite orders, each by more than any stated margin, and it's otherwise too close to tell if one is within that margin. Signs are counted likewise. A percentage is null where the mean size is within the margin. Agreement between methods doesn't show that they're right.", "quantities": [{"quantity": "shift of the named atom's line from the free molecule's, in eV", "methods_and_checks": ["Plane-wave PAW DFT in VASP 6.6.1, as the difference of total energies with and without a core hole, corrected on a surface for the hole's periodic images. Each functional takes the same structure, which r²SCAN+rVV10 in our DFT code relaxed, mostly from a learned potential's proposal. Each element's binding energies are tied to one measured line, so the functionals' agreement on their size shows little, and it's their changes between members that test them. The runs have a frozen core, and on our test molecules r²SCAN's 2p shifts of Al, Si, P and S were on average 6 to 7% larger than all-electron PySCF's, by up to 0.6 eV, and some metals' were off by as large a share or more. A small shift whose initial- and final-state parts nearly cancel can be off by a larger one. A member with unlike atoms of an element gives the sort that its note names. Unless the quantity names an element, that atom can be of another element from one member to the next, as the one that binds comes first. Outside metals each face has its own zero, its vacuum level, so a change of binding energy between faces includes that of their potentials, and spectra wouldn't show it as it stands. Members can differ in their site and coverage, and their own records have the known errors."], "members": [{"member": "NH3", "note": "1s of N in NH3, bonded to 3 H, and to Ge of the surface; counted from free NH3's N bonded to 3 H", "r²SCAN": 0.65, "HSE06": 0.64, "PBEsol": 0.48}, {"member": "PH3", "note": "2p3/2 of P in PH3, bonded to 3 H, and to Ge of the surface; counted from free PH3's P bonded to 3 H; its sort is unchecked against measurements", "r²SCAN": -0.5, "HSE06": -0.48, "PBEsol": -0.72}, {"member": "AsH3", "note": "3d5/2 of As in AsH3, bonded to 3 H, and to Ge of the surface; counted from free AsH3's As bonded to 3 H; its sort is unchecked against measurements", "r²SCAN": -0.69, "HSE06": -0.67, "PBEsol": -0.86}], "agreement": {"margin": 0.1, "all methods": {"on_each_member's_sign": {"agree": 3, "disagree": 0}, "on_each_pair's_order": {"agree": 3, "disagree": 0}}, "HSE06 against r²SCAN": {"on_each_member's_sign": {"agree": 3, "disagree": 0}, "on_each_pair's_order": {"agree": 3, "disagree": 0}, "mean_difference": 0.01, "mean_absolute_difference_as_percent_of_the_mean_size": 2.7, "mean_absolute_difference_in_changes_between_members_as_percent_of_their_mean_size": 2.2}, "PBEsol against r²SCAN": {"on_each_member's_sign": {"agree": 3, "disagree": 0}, "on_each_pair's_order": {"agree": 3, "disagree": 0}, "mean_difference": -0.187, "mean_absolute_difference_as_percent_of_the_mean_size": 30.4, "mean_absolute_difference_in_changes_between_members_as_percent_of_their_mean_size": 3.7}}}, {"quantity": "shift from the substrate's own line, of a surface atom that the species has changed, in eV", "methods_and_checks": ["Plane-wave PAW DFT in VASP 6.6.1, as the difference of total energies with and without a core hole, corrected on a surface for the hole's periodic images. Each functional takes the same structure, which r²SCAN+rVV10 in our DFT code relaxed, mostly from a learned potential's proposal. Each element's binding energies are tied to one measured line, so the functionals' agreement on their size shows little, and it's their changes between members that test them. The runs have a frozen core, and on our test molecules r²SCAN's 2p shifts of Al, Si, P and S were on average 6 to 7% larger than all-electron PySCF's, by up to 0.6 eV, and some metals' were off by as large a share or more. A small shift whose initial- and final-state parts nearly cancel can be off by a larger one. A member with unlike atoms of an element gives the sort that its note names. Unless the quantity names an element, that atom can be of another element from one member to the next, as the one that binds comes first. Outside metals each face has its own zero, its vacuum level, so a change of binding energy between faces includes that of their potentials, and spectra wouldn't show it as it stands. Members can differ in their site and coverage, and their own records have the known errors."], "members": [{"member": "NH3", "note": "3d5/2 of surface Ge bonded to 3 Ge, and to N of the species", "r²SCAN": 0.45, "HSE06": 0.49, "PBEsol": 0.42}, {"member": "PH3", "note": "3d5/2 of surface Ge bonded to 3 Ge, and to P of the species; its sort is unchecked against measurements", "r²SCAN": 0.32, "HSE06": 0.35, "PBEsol": 0.3}, {"member": "AsH3", "note": "3d5/2 of surface Ge bonded to 3 Ge, and to As of the species; its sort is unchecked against measurements", "r²SCAN": 0.35, "HSE06": 0.39, "PBEsol": 0.32}], "agreement": {"margin": 0.1, "all methods": {"on_each_member's_sign": {"agree": 3, "disagree": 0}, "on_each_pair's_order": {"agree": 1, "disagree": 0, "too_close_to_tell": 2}}, "HSE06 against r²SCAN": {"on_each_member's_sign": {"agree": 3, "disagree": 0}, "on_each_pair's_order": {"agree": 1, "disagree": 0, "too_close_to_tell": 2}, "mean_difference": 0.0367, "mean_absolute_difference_as_percent_of_the_mean_size": 9.8, "mean_absolute_difference_in_changes_between_members_as_percent_of_their_mean_size": null}, "PBEsol against r²SCAN": {"on_each_member's_sign": {"agree": 3, "disagree": 0}, "on_each_pair's_order": {"agree": 1, "disagree": 0, "too_close_to_tell": 2}, "mean_difference": -0.0267, "mean_absolute_difference_as_percent_of_the_mean_size": 7.1, "mean_absolute_difference_in_changes_between_members_as_percent_of_their_mean_size": null}}}]}